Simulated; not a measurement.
{"formula": "Ba3Hf2TiO9", "space_group": "P-3m1", "property": "elastic stiffness", "method": {"name": "r²SCAN, from the stresses under strains of about 1% with the atoms relaxed, at 0 K", "program": "dft", "known_error": "In our tests of r²SCAN on semiconductors and insulators without moments, the bulk modulus was typically 6% from the measured one (167 crystals), and the shear modulus 4%, mostly too high (57)."}, "notes": ["The constants are the independent ones, in Voigt's notation, with x along a and y in the plane of a and b.", "The first three moduli are a polycrystal's, as Hill's means of Reuss's and Voigt's bounds, and they give the sound speeds and the Debye temperature. The hydrostatic bulk modulus is a single crystal's, in the limit of zero pressure. The minimum conductivity is Cahill's estimate of what vibrations alone would carry in the same solid fully disordered, at high temperature, and isn't the crystal's.", "An elastically stable crystal can still have unstable vibrations.", "The values leave out spin–orbit coupling.", "The remaining notes are on the crystal's structure and ground state.", "In a wide-gap oxide of Ti, V, Nb, Ta, Mo or W, the gap in r²SCAN is typically 0 to 15% below the measured edge of absorption, by our tests."], "values": {"bulk_modulus_GPa": 174, "shear_modulus_GPa": 110, "young_modulus_GPa": 273, "poisson_ratio": 0.24, "elastically_stable": true, "elastic_constants_GPa": {"C11": 320, "C12": 99.9, "C13": 101, "C33": 317, "C44": 112, "C14": -3.1}, "density_g_per_cm3": 7.64, "hydrostatic_bulk_modulus_GPa": 174, "bulk_modulus_bounds_GPa": [174, 174], "shear_modulus_bounds_GPa": [110, 111], "universal_anisotropy_index": 0.01, "bulk_over_shear_modulus": 1.57, "young_moduli_along_x_y_z_GPa": [272, 272, 268], "linear_compressibilities_along_x_y_z_per_TPa": [1.91, 1.91, 1.93], "longitudinal_sound_speed_km_per_s": 6.48, "transverse_sound_speed_km_per_s": 3.8, "mean_sound_speed_km_per_s": 4.22, "debye_temperature_K": 522, "minimum_lattice_thermal_conductivity_W_per_m_K": 1.4}, "structure": {"cell": {"a": 5.816, "c": 7.128}, "sites": [["Ba", "1a", 0, 0, 0], ["Ba", "2d", "1/3", "2/3", 0.3363], ["Hf", "2d", "1/3", "2/3", 0.8284], ["Ti", "1b", 0, 0, 0.5], ["O", "3e", 0.5, 0, 0], ["O", "6i", 0.162, 0.838, 0.6606]], "relaxed_in": "r²SCAN", "starting_structure": "a calculated one from the Alexandria database"}, "ground_state": {"method": "r²SCAN", "program": "dft", "energy_above_hull_meV_per_atom": 5, "magnetic_order": "none"}, "run_times": {"this_property": ["r²SCAN relaxation in a fixed cell for the elastic constants, 4 runs (15 atoms, 100 k-points): from 14 s (3 steps) to 20 s (5 steps) on 16 vCPUs (AMD EPYC), summing to 66 s."]}}